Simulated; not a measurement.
{"formula": "VIr3", "space_group": "Pmmn", "property": "Bader charges", "method": {"name": "r²SCAN, with Bader's analysis of the density", "program": "our DFT code", "known_error": "In our tests on over 100 crystals, our DFT code's and VASP's mean charges of an element differed by 0.01 e in the median, and by about 0.3 e at most, in perchlorates, where our DFT code's match a calculation with all the electrons."}, "notes": ["Sites are numbered by element in the order of the structure's list, and are given only where an element's atoms differ by 0.05 e or more.", "A Bader charge is not an oxidation state: in a salt it's usually smaller, and in an alloy it also counts how the atoms share the space.", "Our own script averages the atoms' charges, and gives any maximum of the density on a bond between two like atoms of a non-metal or metalloid to those atoms.", "Electrons between the atoms, as in an electride, count as an atom's unless the density has a maximum there.", "The values leave out spin–orbit coupling."], "caution": "The crystal's structure or ground state is in some doubt; see the notes after the results.", "structure": {"origin_choice": 2, "cell": {"a": 4.317, "b": 5.429, "c": 4.712}, "sites": [["V", "2a", 0.25, 0.25, 0.1669], ["Ir", "2b", 0.25, 0.75, 0.1649], ["Ir", "4e", 0.25, 0.001, 0.6714]], "relaxed_in": "r²SCAN", "starting_structure": "a calculated one from the Alexandria database"}, "values": {"mean_charges_e": {"V": 1.37, "Ir": -0.46}, "charges_of_unlike_sites_e": {"Ir1": -0.4, "Ir2": -0.48}, "mean_basin_volumes_Å3": {"V": 8.4, "Ir": 15.6}}, "ground_state": {"method": "r²SCAN", "program": "our DFT code", "energy_above_hull_meV_per_atom": 57, "magnetic_order": "none"}, "notes_on_the_results": {"notes": ["The remaining notes are on the crystal's structure and ground state.", "The crystal lies 57 meV per atom above another structure of this formula, one from the Materials Project in space group P6_3/mmc.", "Another structure of this formula, a measured one (COD 1538096) in space group Pm-3m, lies 38 meV per atom below the crystal."]}, "run_times": {"this_property": ["Our DFT code, r²SCAN single point with Bader charges (8 atoms, 784 k-points): 44 s on 4 vCPUs (Intel Xeon)."]}}